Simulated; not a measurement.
{"property": "binding energies and charge levels of a defect pair", "host": "monoclinic HfO₂", "formula": "HfO2", "space_group": "P2_1/c", "defect": "Ba on a site of Hf next to an interstitial H", "symbol": "Ba_Hf–H_i", "method": "The defects' values and the gaps are calculated by DFT, and not measured. The main ones are the hybrid HSE06's, with PBE0's and r²SCAN's beside them where those were obtained. The program is the DFT code, a plane-wave PAW code, at 420 eV, with one mean-value k-point in each supercell. In every functional the cell is held at r²SCAN's lattice, and the host's sites and the distances between them are r²SCAN's. At each charge r²SCAN relaxed many starts in the small cell (sites, bonds made or broken, spins and random moves), and the best of those in the main cell. HSE06 then relaxed the best few at the charges that might be stable, with further starts where a carrier might settle on one atom. PBE0, whose gap is wider, relaxed HSE06's lowest states again. Charged cells have Kumagai and Oba's correction (Phys. Rev. B 89, 195205), by our own code, with the static permittivity. Band edges are the perfect crystal's in the same functional, a hybrid's from a coarse mesh plus r²SCAN's change to a fine one, and they aren't shifted to the measured gap. As a check of the size, r²SCAN's lowest structures were relaxed again in the large cell. There is no spin–orbit coupling, dispersion term or vibrational energy. Each run's spin is collinear and fixed. Open shells with no net spin were tried only on dangling bonds in a covalent crystal, or where some moments had turned over by themselves. Holes on separate anions were mostly tried only with parallel spins, so their net spin is undecided.", "known_error": "Against 60 measured levels of pairs, most of them in Si and none a deep one in an oxide, this method's HSE06 missed by 0.09 eV on average and by at most 0.42, so close levels or spins may be in the wrong order, and 14 of the 60 came out metastable or at or beyond a band's edge. Against 18 measured binding energies HSE06 missed by 0.21 eV on average and by at most 0.74, nearly always binding too strongly. Other functionals' values weren't checked against measurements. Levels in wide-gap oxides and nitrides are probably less sure, since they move with the share of exact exchange. The large cell moved about 95% of r²SCAN's levels and bindings by 0.09 eV or less, though it tends to move a layered host's further. Searching 61 defects again, with three times the random moves, found a lower state in HSE06 for 5 of them, by 0.2 to 0.5 eV, and at 7 of 183 stable charges.", "definitions": "The two parts are nearest neighbours of their kinds of site, and an interstitial lies beside its partner or on an atom beside it. A binding energy is the separate parts' energy less the pair's, so it's positive where they attract. At a fixed charge the parts share it in the cheapest way that their counted states allow, which may leave a hole (h⁺) or an electron (e⁻) to the crystal. At a given Fermi level each has its own stable charge, and electrons come and go at that level. A neutral defect is the lowest of its neutral state and its charged ones with their carriers given to the crystal, at the band's edge or self-trapped. Each charge has the lowest sites, shape and spin that were found for it, so a level may join states on unlike sites. Levels are thermodynamic. Stable charges, structures and unlabelled values are HSE06's. A level at or just beyond an edge is of a localised state, and may lie inside the real gap, above all where HSE06's is too narrow. Another functional's values are for the same charges, from its own valence band, and may lie outside its own gap. They're left out where no such state was obtained in it, or its lowest isn't counted. A state isn't counted if a carrier has over 30% of its weight spread on the far half of the atoms, so shallow, hydrogen-like levels are missing, and such a donor or acceptor shows as charged across the gap. Nor is one in which the host breaks down at an extreme charge, by joining its anions with more holes than the parts bring or by further atoms leaving their sites, though most that have a milder charge's shape do count, as do most pairs with v_O at +2. Such states weren't searched in full. A state's energy is its cell's less the perfect cell's, with its electrons exchanged at the valence band's top and no reservoir for its atoms. Its nearest atoms are in Å from its middle. An atom's moment is the spin in its share of the cell, which can be a neighbour's dangling bond's. A small v is a vacancy.", "notes_with_values_in_HSE06_unless_they_name_another_method": ["Some of these results are doubtful; see the notes after them."], "band_gap_eV": {"HSE06": 5.69, "PBE0": 6.45, "r2SCAN": 4.59}, "binding_energies": {"at_fixed_charge": [{"reaction": "Ba_Hf(0) + H_i(+1) → Ba_Hf–H_i(+1)", "binding_eV": {"HSE06": 0.46, "PBE0": 0.46, "r2SCAN": 0.45, "r2SCAN_in_the_large_cell": 0.49}}, {"reaction": "Ba_Hf(-2) + H_i(+1) → Ba_Hf–H_i(-1)", "binding_eV": {"HSE06": 0.82, "PBE0": 0.82, "r2SCAN": 0.78, "r2SCAN_in_the_large_cell": 0.8}}, {"reaction": "Ba_Hf(-2) + H_i(-1) → Ba_Hf–H_i(-3)", "binding_eV": {"HSE06": 0.23, "PBE0": 0.24, "r2SCAN": 0.25, "r2SCAN_in_the_large_cell": 0.21}}], "by_fermi_level_in_HSE06": [{"fermi_level": "the host's own trapped hole's", "reaction": "Ba_Hf(+1) + H_i(+1) + e⁻ → Ba_Hf–H_i(+1)", "binding_eV": {"HSE06": -0.15}}, {"fermi_level": "mid-gap", "reaction": "Ba_Hf(-2) + H_i(+1) → Ba_Hf–H_i(-1)", "binding_eV": {"HSE06": 0.82}}, {"fermi_level": "the conduction band's bottom", "reaction": "Ba_Hf(-2) + H_i(-1) → Ba_Hf–H_i(-3)", "binding_eV": {"HSE06": 0.23}}], "between_neutral_defects_in_HSE06": {"binding_eV": {"HSE06": 4.44}, "with_their_carriers_in_the_crystal": []}}, "stable_charges_in_HSE06": [1, -1, -3], "charge_transition_levels": [{"transition": "(+1/-1)", "above_valence_band_eV": {"HSE06": 1.39, "PBE0": 1.77, "r2SCAN": 0.63, "r2SCAN_in_the_large_cell": 0.65}, "below_conduction_band_in_HSE06_eV": 4.3}, {"transition": "(-1/-3)", "above_valence_band_eV": {"HSE06": 4.35, "PBE0": 4.73, "r2SCAN": 3.51, "r2SCAN_in_the_large_cell": 3.54}, "below_conduction_band_in_HSE06_eV": 1.34}], "levels_of_metastable_charges_between": [{"transition": "(+1/0)", "above_valence_band_eV": {"HSE06": 1.46, "r2SCAN": 0.55}, "below_conduction_band_in_HSE06_eV": 4.23}, {"transition": "(0/-1)", "above_valence_band_eV": {"HSE06": 1.32, "r2SCAN": 0.71}, "below_conduction_band_in_HSE06_eV": 4.37}, {"transition": "(-2/-3)", "above_valence_band_eV": {"HSE06": 2.46, "r2SCAN": 2.29}, "below_conduction_band_in_HSE06_eV": 3.23}], "parts_alone": {"Ba_Hf": {"stable_charges_in_HSE06": [1, 0, -2], "charge_transition_levels": [{"transition": "(+1/0)", "above_valence_band_eV": {"HSE06": 0.71, "r2SCAN": 0.14}, "below_conduction_band_in_HSE06_eV": 4.97}, {"transition": "(0/-2)", "above_valence_band_eV": {"HSE06": 1.57, "PBE0": 1.95, "r2SCAN": 0.79, "r2SCAN_in_the_large_cell": 0.81}, "below_conduction_band_in_HSE06_eV": 4.12}], "levels_of_metastable_charges_between": [{"transition": "(0/-1)", "above_valence_band_eV": {"HSE06": 1.62, "PBE0": 2.01, "r2SCAN": 0.71, "r2SCAN_in_the_large_cell": 0.7}, "below_conduction_band_in_HSE06_eV": 4.06}, {"transition": "(-1/-2)", "above_valence_band_eV": {"HSE06": 1.51, "PBE0": 1.89, "r2SCAN": 0.88, "r2SCAN_in_the_large_cell": 0.92}, "below_conduction_band_in_HSE06_eV": 4.18}]}, "H_i": {"stable_charges_in_HSE06": [1, -1], "charge_transition_levels": [{"transition": "(+1/-1)", "above_valence_band_eV": {"HSE06": 4.05, "PBE0": 4.44, "r2SCAN": 3.25, "r2SCAN_in_the_large_cell": 3.24}, "below_conduction_band_in_HSE06_eV": 1.63}], "levels_of_metastable_charges_between": [{"transition": "(+1/0)", "above_valence_band_eV": {"HSE06": 5.44, "r2SCAN": 4.51}, "below_conduction_band_in_HSE06_eV": 0.25}, {"transition": "(0/-1)", "above_valence_band_eV": {"HSE06": 2.67, "r2SCAN": 1.98}, "below_conduction_band_in_HSE06_eV": 3.02}]}}, "states": [{"method": "HSE06", "charge": 1, "stable_for_fermi_levels_eV": [0.0, 1.39], "net_spin_μB": 0, "structure": "One O lies between the sites, with 1 O at 1.44 Å, 3 Hf at 2.08 to 2.80 Å and 1 Ba at 2.67 Å. One Ba lies 0.61 Å from a 7-fold site of Hf, with 9 O at 2.37 to 3.30 Å and 1 H at 2.96 Å. One H lies between the sites, with 1 O at 0.96 Å. A 3-fold site of O is empty, 1.20 Å from the O, 1.50 Å from the Ba and 3.80 Å from the H.", "energy_eV": {"HSE06": 9757.654}, "of_which_Kumagai_Oba_correction_eV": 0.089, "nearest_atoms": ["O -1.40 -1.30 -0.48", "Ba 0.97 -0.32 0.31", "H 0.74 2.63 0.26", "O 0.30 1.95 0.78", "O -2.69 -1.32 -1.13", "O -0.34 4.21 -0.09", "Hf -1.52 -2.85 0.90", "Hf -1.04 -0.25 -2.29", "O 2.05 3.80 1.60", "O 2.27 -1.60 1.80", "O 2.43 3.70 -1.00", "Hf -1.63 2.75 0.61", "O 2.63 -1.64 -1.05", "O 0.60 0.74 -1.98", "O -0.60 -1.77 2.41", "Hf 1.00 2.29 2.86", "O -2.10 1.23 -0.84", "O -3.04 -1.46 1.62", "O 2.55 1.17 1.94", "Hf 1.44 5.26 0.17", "O 0.35 -3.51 0.86", "O 0.14 -1.87 -2.69", "O -2.19 -3.94 -0.76", "Hf -3.72 0.12 0.22", "O -0.81 3.31 2.54", "O 3.04 1.23 -0.89"], "next_state_found": {"method": "HSE06", "higher_by_eV": {"HSE06": 0.3}, "net_spin_μB": 0, "structure": "One O lies between the sites, with 1 O at 1.44 Å, 3 Hf at 2.07 to 2.82 Å and 1 Ba at 2.68 Å. One H lies between the sites, with 1 O at 0.97 Å. One Ba lies 0.64 Å from a 7-fold site of Hf, with 9 O at 2.33 to 3.34 Å and 1 H at 2.77 Å. A 3-fold site of O is empty, 1.22 Å from the O, 2.85 Å from the H and 1.49 Å from the Ba."}}, {"method": "HSE06", "charge": 0, "stable_for_fermi_levels_eV": null, "net_spin_μB": 1, "structure": "One Ba lies 0.42 Å from a 7-fold site of Hf, with 8 O at 2.37 to 3.24 Å and 1 H at 2.94 Å. One H lies between the sites, with 1 O at 0.97 Å. Those two atoms are 2.94 Å apart. Of the host's other atoms, these have drawn together: Hf–O from 3.57 to 2.88 Å. Its largest moments, in μB, are 0.51 on O and 0.44 on O.", "energy_eV": {"HSE06": 9759.11}, "of_which_Kumagai_Oba_correction_eV": 0}, {"method": "HSE06", "charge": -1, "stable_for_fermi_levels_eV": [1.39, 4.35], "net_spin_μB": 0, "structure": "One Ba lies on a 7-fold site of Hf, with 7 O at 2.33 to 2.61 Å and 1 H at 2.82 Å. One H lies between the sites, with 1 O at 0.97 Å. Those two atoms are 2.82 Å apart.", "energy_eV": {"HSE06": 9760.431}, "of_which_Kumagai_Oba_correction_eV": 0.095, "nearest_atoms": ["Ba -0.13 -0.07 -1.40", "H 0.13 0.07 1.40", "O 0.50 -0.74 1.03", "O 1.03 1.69 1.60", "O 1.92 0.92 -0.88", "O 0.91 -2.10 -2.02", "Hf 2.44 0.28 0.94", "O -1.11 1.46 -2.94", "O -1.76 1.23 2.55", "O -1.53 1.49 0.00", "O -1.50 -1.40 -3.10", "O -1.94 -1.47 -0.15", "Hf -0.78 -2.45 1.38", "O -0.03 -1.84 3.33", "Hf -0.71 2.83 1.33", "Hf -1.14 -0.24 3.98", "O -2.28 -1.26 2.37", "O 0.60 0.82 4.19"], "next_state_found": {"method": "HSE06", "higher_by_eV": {"HSE06": 0.02}, "net_spin_μB": 0, "structure": "One Ba lies on a 7-fold site of Hf, with 7 O at 2.33 to 2.60 Å and 1 H at 2.93 Å. One H lies between the sites, with 1 O at 0.97 Å. Those two atoms are 2.93 Å apart."}}, {"method": "HSE06", "charge": -2, "stable_for_fermi_levels_eV": null, "net_spin_μB": 1, "structure": "One Ba lies on a 7-fold site of Hf, with 7 O at 2.35 to 2.59 Å and 1 H at 2.58 Å. One H lies between the sites, with 1 O at 1.84 Å and 1 Hf at 2.17 Å. Those two atoms are 2.58 Å apart. Its largest moments, in μB, are 0.53 on H and 0.29 on O.", "energy_eV": {"HSE06": 9766.661}, "of_which_Kumagai_Oba_correction_eV": 0.36}, {"method": "HSE06", "charge": -3, "stable_for_fermi_levels_eV": [4.35, 5.69], "net_spin_μB": 0, "structure": "One Ba lies 0.36 Å from a 7-fold site of Hf, with 7 O at 2.35 to 2.69 Å and 1 H at 2.57 Å. One H lies between the sites, with 2 Hf at 2.04 to 2.18 Å and 4 O at 2.23 to 2.39 Å. Those two atoms are 2.57 Å apart.", "energy_eV": {"HSE06": 9769.122}, "of_which_Kumagai_Oba_correction_eV": 0.76, "nearest_atoms": ["Ba -1.23 -0.18 0.33", "H 1.23 0.18 -0.33", "Hf 1.40 2.18 0.03", "Hf 1.79 0.09 -2.43", "O 3.12 1.16 -0.98", "O 2.54 -1.48 -1.16", "O 0.66 1.72 -1.92", "O -0.36 -2.29 -0.25", "O 0.18 1.48 1.39", "O -2.34 1.35 -1.16", "O -0.64 -1.05 2.61", "Hf 3.56 -0.35 0.47", "O 2.01 -1.49 1.47", "O -2.74 -1.52 -1.32", "O -2.78 1.35 1.76", "O 2.65 1.14 1.70", "O -3.17 -1.56 1.58", "O 0.05 -0.96 -2.73"], "next_state_found": {"method": "HSE06", "higher_by_eV": {"HSE06": 0.22}, "net_spin_μB": 0, "structure": "One O lies between the sites, with 3 Hf at 2.02 to 2.41 Å, 1 H at 2.33 Å, 5 O at 2.35 to 2.61 Å and 1 Ba at 2.51 Å. One H lies between the sites, with 2 Hf at 1.95 to 2.07 Å and 2 O at 2.18 to 2.33 Å. One Ba lies 0.42 Å from a 7-fold site of Hf, with 7 O at 2.37 to 2.72 Å and 1 H at 2.47 Å. A 3-fold site of O is empty, 1.52 Å from the O, 1.04 Å from the H and 1.69 Å from the Ba."}}], "search": {"charges_tried": [-5, -4, -3, -2, -1, 0, 1, 2], "r2SCAN_relaxations_in_the_small_cell": 522, "r2SCAN_relaxations_in_the_main_cell": 58, "HSE06_relaxations": 39}, "host_crystal": {"lattice": "relaxed in r²SCAN", "primitive_cell_Å": ["5.1140 0.0000 -0.0063", "0.0000 5.1815 0.0000", "-0.8642 0.0000 5.2243"], "atoms_Å": ["Hf 0.8923 0.2168 1.5230", "Hf 3.3574 4.9648 3.6950", "Hf 3.7896 2.8075 1.0828", "Hf 0.4602 2.3740 4.1351", "O -0.1845 3.8465 2.7241", "O 4.4343 1.3350 2.4938", "O 4.0022 1.2557 5.1060", "O 0.2476 3.9258 0.1120", "O 1.6318 0.8613 3.4243", "O 2.6180 4.3202 1.7937", "O 2.1859 3.4521 4.4058", "O 2.0639 1.7294 0.8121"], "static_permittivity_in_r2SCAN_xx_yy_zz": [19.8, 18.3, 15.0], "supercells": {"small": {"atoms": 96, "nearest_image_Å": 10.6}, "main": {"atoms": 144, "nearest_image_Å": 12.4, "matrix": [[-1, 2, -1], [1, 2, 1], [2, -1, -1]], "k_point": [0.23, -0.23, -0.208]}, "large": {"atoms": 288, "nearest_image_Å": 15.9}}}, "notes_on_the_results": {"notes_with_values_in_HSE06_unless_they_name_another_method": ["Ba_Hf–H_i(+1) has more of the host's atoms off their sites than at -1, so its further carriers may be held by the rearranged host as much as by the defect.", "Ba_Hf–H_i(+2) has a state in which atoms of the host have joined or left their sites to take the further holes, which isn't counted. It would lie under the less positive charges for a Fermi level below 0.54 eV.", "Ba_Hf(+1) has more of the host's atoms off their sites than at -2, so its further carriers may be held by the rearranged host as much as by the defect.", "Ba_Hf(+1) wasn't searched in full, and its shape wasn't carried to further charges or to pairs, so a pair's binding against it may be too weak.", "Ba_Hf(0) has more of the host's atoms off their sites than at -2, so its further carriers may be held by the rearranged host as much as by the defect.", "Ba_Hf(+2) has a state in which atoms of the host have joined or left their sites to take the further holes, which isn't counted. It would lie under the less positive charges for a Fermi level below 0.75 eV.", "In HSE06 the host traps a hole by itself, 0.10 eV from the band's edge, so a further one that a defect holds no more than 0.05 eV deeper isn't counted."]}, "run_times": ["search of many r²SCAN relaxations, four at a time, in the small cell, 12 runs (96 to 97 atoms): 2,675 to 5,098 s each on 16 vCPUs (AMD EPYC).", "r²SCAN relaxation, in the main cell, 59 runs: 79 to 677 s each on 8 vCPUs (AMD EPYC, Intel Xeon).", "HSE06 band edges, in the primitive cell (12 atoms): 17 s on 32 vCPUs (AMD EPYC).", "r²SCAN band edges, in the primitive cell, 2 runs (12 atoms): 8 to 42 s each on 32 vCPUs (AMD EPYC).", "HSE06 relaxation, in the main cell, 40 runs: 7 to 45 s each on one H100.", "r²SCAN relaxation, in the large cell: 94 s on 32 vCPUs (AMD EPYC).", "r²SCAN relaxation, in the large cell, 4 runs: 8 to 20 s each on one H100.", "PBE0 relaxation, in the main cell, 5 runs: 6 to 17 s each on one H100.", "PBE0 band edges, in the primitive cell (12 atoms): 15 s on 32 vCPUs (AMD EPYC)."]}